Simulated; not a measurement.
{"title": "Br• breaking the Si–Si back bond of (*Si)₂SiF₂, on Si(111), with one F on each top Si atom (after 1 F₂)", "sort": "a radical's attack on a back bond", "process": "chemical etching, by neutral molecules or atoms in a vacuum, with no ions, light or solvent", "equation": "(*Si)₂SiF₂ + Br(g) → (*Si)SiBrF₂ + *Si•", "notation": "A star marks an atom that is bound to the rest of the solid, a dot a dangling bond, and (g) one molecule or atom in the gas.", "surface": "Si(111), with one F on each top Si atom. The surface had already been through (*Si)₃SiF + F₂(g) → (*Si)₂SiF₂ + *SiF. Each earlier step gave the lowest such product that a search found, whatever its barrier.", "molecules": ["Br, bromine atom"], "series": [{"series": "A radical breaks one of a surface atom's bonds (the surface: Si(111), with one F on each top Si atom; the site: 1; the bond: to *Si (a back bond); the atom's end groups: F₂; the atom's bonds to the solid: 2; the atom that the radical attacks: the reacting one; the earlier steps: 1 × F₂)", "what_changes": "the etchant", "here": "Br"}, {"series": "A radical breaks one of a surface atom's bonds (the etchant: Br; the atom's end groups: F₂; the atom's bonds to the solid: 2; the atom that the radical attacks: the reacting one; the earlier steps: 1 × F₂; the kind of bond: one to the solid)", "what_changes": "the surface and its site", "here": "Si(111), with one F on each top Si atom; site 1; (*Si)₂SiF₂; bond to *Si (a back bond)"}, {"series": "A radical breaks one of a surface atom's bonds (the etchant: Br; the surface: Si(111), with one F on each top Si atom; the site: 1; the atom's end groups at first: F; the atom that the radical attacks: the reacting one; the kind of bond: one to the solid; the earlier steps' gas: F₂)", "what_changes": "the number of earlier steps on that atom", "here": "1, (*Si)₂SiF₂, bond to *Si (a back bond)"}], "method": {"slab": "The slab was cut from the bulk crystal, with 3 bilayers and an H-capped back. The lowest bilayer and its H are held. For this record DFT relaxed all but the 27 held atoms of the slab's 74 (Si₅₄H₉F₁₁), in a periodic cell of 11.53 by 11.53 Å at 120° (1.15 nm²) that is 27.5 Å high.", "dft": "Plane-wave PAW DFT, with a cutoff of 570 eV (around which the plane waves fade out), a 2×2 mesh of k-points shifted from Γ by 0.5 and 0.5 of a step, Gaussian smearing of 0.01 eV and a dipole correction. Each gas is one molecule in a box, at the same cutoff. Structures were converged on r²SCAN+rVV10's own forces, to 0.03 eV/Å unless a doubt says otherwise, by our optimiser, in which a learned potential only chooses the next point. Each energy is then a single point with a search for lower electronic states, magnetic ones included. The values in HSE06-D3(BJ), rev-vdW-DF2 and RPBE are such single points on r²SCAN+rVV10's structures, and not those methods' own minima or saddles. RPBE has no dispersion term, so can put a state that dispersion binds, as it does a large adsorbed molecule, far too high.", "search": "Paths were searched with the potential PET-MAD (PET-MAD-S 1.6, learned from r²SCAN without spin), with D3(BJ) added. From 2 choices of reacting atoms it relaxed 98 poses with the bonds half made, tried to climb from 4 of them to saddles, and drove the bonds from 10 other starts, and found 13 paths, repeats included. The lowest paths, if any, were then tried in DFT. A lower path, or another reaction altogether, may exist. Any barrier between the gas and the path's start wasn't searched for in DFT. Beside those counts, a second search from 24 new starts, with another learned potential, offered DFT two further paths. Paths that begin after some other reaction were refused. The lowest product was also sought by a second search, from new starts. Products with no other broken bond were also sought from every side of the bond. DFT's best path from those searches strayed from the named mechanism, with its top at -0.97 eV from the reactants apart in r²SCAN+rVV10. In a further try DFT led the etchant to the bond along 5 open lines, which PET-MAD had helped to choose. On a line, one of the etchant's atoms was held near points 0.2 Å apart while the rest relaxed roughly, and was then let go. Saddles were sought freely from the humps of any line that ended as asked. Of 5 starts, 5 gave the step's new bonds with no other change, and none took the etchant to another atom or bond. On 2 lines of the former, the saddle that was found led elsewhere. The path that is given came from that try.", "clusters": "A value “on a cluster” is the slab's in HSE06-D3(BJ), plus the named method's less HSE06-D3(BJ)'s on H15BrF3Si7, which is cut from each structure around the reacting atoms, with H on its 15 cut bonds. A gas is its own cluster. Those runs are the DFT code's, all-electron and scalar-relativistic, with the functionals in x2c-TZVPPall with added diffuse functions, and with no counterpoise correction. CCSD(T) is on restricted Hartree–Fock orbitals, with a frozen core and frozen natural orbitals, in x2c-TZVPPall, and MP2 adds the step to x2c-QZVPPall with diffuse functions, without extrapolating. Whatever the cluster leaves out, such as most of a molecule's binding by dispersion, stays the hybrid's. As a test of the cut, the change from r²SCAN+rVV10 to HSE06-D3(BJ) in the reaction energy differs by 0.02 eV between cluster and slab, or 1% of that value.", "zero_point_terms": "They are harmonic, from the vibrations of 10 atoms at and around the reacting bonds, with all the others held.", "warnings": "The optimiser's points go through the program's interface for dynamics, which can warn of a trajectory's energy whenever the search jumps to an unrelated structure. A real change of electronic state at a given structure shows against its single point, and is then listed as a doubt."}, "known_errors": ["For five abstractions of H from silanes and germane by H or Br atoms in the gas, whose measured activation energies are 0.03 to 0.22 eV, r²SCAN+rVV10 and HSE06-D3(BJ) gave no barrier, and CCSD(T) on r²SCAN+rVV10's paths was 67% too low, so all missed our mark. The highest step of one atom's removal didn't predict the measured activation energies of eight whole etches of Si and SiO₂, and missed our mark. Three of those, all by halogens or their atoms, had a stage for which no path to a stable product was found, and the other five were off by 0.8 eV on average (about 80%).", "In a random 44 steps with a whole barrier, a harder search from another seed moved that by a mean 0.04 eV (3%), and lowered no highest saddle by over 0.05 eV, but in two it found only a barrier 0.3 or 0.5 eV (5 or 48%) higher. Of eight with a partial or stray path, it lowered one by 1.05 eV (75% of those barriers' mean). Of 11 with no barrier, it gave a saddle in one. ", "Energies are electronic ones, extrapolated to no smearing, with no zero-point, thermal or entropy terms and no spin–orbit coupling. They hold for this slab and coverage, and the slab's size wasn't varied for this case.", "A surface that earlier steps prepared may not be in its lowest form. "], "doubts": ["Semilocal DFT spreads an unpaired electron too widely, which usually lowers a radical's barriers, and can remove them.", "Spin–orbit coupling is left out. It lowers a free halogen atom more than a bound one, so energies from the gas are too low, slightly for Cl and most for I.", "The full, ordered layer is an idealised ending.", "In the surface before the step F74 lies 1.7 Å under Si46, where it may not get directly from the gas.", "Some of these results are doubtful; see the notes after them."], "reacting_bonds": {"mechanism_searched": "The radical binds to the reacting Si atom, and the bond parts. An attack on the bond's other atom is another step.", "site_and_mechanism": "directly", "bonds_to_form": ["Si46–Br75"], "bonds_to_break": ["Si46–Si37"]}, "outcome": "No barrier was found along this path. DFT followed it to the reacted state. It starts 0.11 eV below the reactants apart, with the gas's nearest atom 3.5 Å from one of the surface's. The etchant was led in along one line, and was let go 2.7 Å from the atom at which it was aimed. From any point to a later one the energy rose by no more than 0.06 eV. The gas can also stay whole, as the adsorbed complex, and the barrier from that is unknown. A free etchant may well be drawn to another atom first.", "values": [{"quantity": "barrier from the path's start to its end", "definition": "No saddle was found, in r²SCAN+rVV10. The other methods didn't test that.", "eV": {"r²SCAN+rVV10": 0.0}}, {"quantity": "adsorption energy", "definition": "The energy of the adsorbed complex less that of the reactants apart. It's negative where the gas binds, before it reacts. Only places near the reacting sites were searched.", "eV": {"r²SCAN+rVV10": -0.17, "CCSD(T) on a cluster": -0.1, "HSE06-D3(BJ)": -0.13, "rev-vdW-DF2": -0.19, "RPBE": 0.14, "ωB97M-V on a cluster": -0.12}, "agreement": "The slab's 3 methods with dispersion agree on the sign, and span 0.06 eV, or 35% of r²SCAN+rVV10's value. RPBE, without dispersion, has the opposite sign to r²SCAN+rVV10.", "zero_point_term_to_add_eV": {"r²SCAN+rVV10": 0.0}}, {"quantity": "reaction energy", "definition": "The energy of the path's end less that of the reactants apart. It's negative where the step releases energy. The product is the minimum in which this path ends, and may not be the lowest.", "eV": {"r²SCAN+rVV10": -1.75, "CCSD(T) on a cluster": -1.53, "HSE06-D3(BJ)": -1.64, "rev-vdW-DF2": -1.64, "RPBE": -1.29, "ωB97M-V on a cluster": -1.52}, "agreement": "The slab's 3 methods with dispersion agree on the sign, and span 0.11 eV, or 6% of r²SCAN+rVV10's value. RPBE, without dispersion, has the same sign as r²SCAN+rVV10.", "zero_point_term_to_add_eV": {"r²SCAN+rVV10": 0.01}}], "notes": ["A separate search over sites and conformers found no product of this equation alone that lies more than 0.05 eV below this path's."], "states": {"about": "All of these are r²SCAN+rVV10's, unless a key names another method. An atom's number is its place in the cell, and a bonded neighbour is any atom within about 1.3 times the sum of the covalent radii, which at a saddle can be a mere contact. Energies count from the surface before the step, with any arriving gas far away. Bader's charges are left out where their basins were doubtful, and on a slab with covalent bonds between like atoms, where their signs can mislead. Löwdin's are on another scale, and are too positive by the electrons that their orbitals miss, as their mean shows. Atoms' moments are Hirshfeld's. A slab's gap and edges are those of the whole thin slab at its k-points, surface states and underside included, so they aren't the material's own. Those points omit Γ, so they can overstate even the slab's gap, and serve only to compare states. The dipole is the whole cell's, and is positive where its positive end is on top.", "in_order": [{"state": "the surface before the step", "is": "a minimum", "lengths_Å": {"Si46–Si37": 2.36}, "bonded_neighbours_Å": {"Si37": "Si49 2.33, Si50 2.34, Si46 2.36, Si31 2.40", "Si46": "F64 1.60, F73 1.60, F74 2.25, Si37 2.36, Si45 2.36"}, "loewdin_charges_e": {"Si37": -0.13, "Si46": 1.27, "mean of all atoms": 0.05}, "gap_eV": {"r²SCAN+rVV10": 1.25, "HSE06-D3(BJ)": 1.7}, "band_edges_from_the_vacuum_eV": {"r²SCAN+rVV10": {"highest_filled": -6.83, "lowest_empty": -5.57}, "HSE06-D3(BJ)": {"highest_filled": -7.22, "lowest_empty": -5.52}}, "dipole_e_Å": -1.23}, {"state": "the arriving gas", "is": "an atom of Br", "bonded_neighbours_Å": {"Br75": "none"}, "loewdin_charges_e": {"Br75": 0.01, "mean of all atoms": 0.01}, "moments_muB": {"molecule": 1.0, "Br75": 1.0}}, {"state": "the adsorbed complex", "is": "a minimum off the path, the lowest that was found with the gas whole, which may lie at another site", "energy_eV": -0.17, "lengths_Å": {"Br75–F72": 2.83, "Br75–Si46": 3.68}, "bonded_neighbours_Å": {"Si46": "F64 1.59, F73 1.60, F74 2.27, Si37 2.36, Si45 2.37", "F72": "Si54 1.61", "Br75": "none"}, "loewdin_charges_e": {"Si46": 1.26, "F72": -0.45, "Br75": -0.04, "mean of all atoms": 0.05}, "moments_muB": {"cell": 1.0, "Br75": 0.89}, "gap_eV": {"r²SCAN+rVV10": 0.08, "HSE06-D3(BJ)": 0.7}, "dipole_e_Å": -1.31}, {"state": "the path's start", "is": "no minimum, but the outer end of the line along which the etchant was led", "energy_eV": -0.11, "lengths_Å": {"Si46–Br75": 4.29, "Si46–Si37": 2.36}}, {"state": "the path's end", "is": "a minimum", "energy_eV": -1.75, "lengths_Å": {"Si46–Br75": 2.18, "Si46–Si37": 3.8}, "bonded_neighbours_Å": {"Si37": "Si31 2.31, Si49 2.31, Si50 2.31", "Si46": "F64 1.59, F73 1.59, Br75 2.18, Si45 2.38", "Br75": "Si46 2.18"}, "loewdin_charges_e": {"Si37": -0.01, "Si46": 1.37, "Br75": -0.1, "mean of all atoms": 0.05}, "moments_muB": {"cell": 1.0, "Si37": 0.5}, "gap_eV": {"r²SCAN+rVV10": 0.82, "HSE06-D3(BJ)": 1.17}, "dipole_e_Å": -1.06}]}, "structures": {"about": "Positions in Å of the reacting groups and the atoms that hold them, with the vacuum along +z. The minima and saddles are r²SCAN+rVV10's. The slab is periodic in its plane, so two bonded atoms may be printed a cell apart.", "the path's start": "Si31 5.75 5.52 11.51; Si37 5.94 5.48 13.90; Si45 3.99 2.11 13.91; Si46 4.50 4.06 15.12; Si49 7.90 4.39 14.55; Si50 5.86 7.72 14.58; F64 5.40 3.55 16.34; F73 3.28 4.78 15.88; F74 3.23 4.80 13.42; Br75 3.30 2.83 19.05", "the path's end": "Si31 5.77 5.55 11.38; Si37 5.93 5.53 13.68; Si45 3.93 2.08 14.11; Si46 3.82 3.44 16.06; Si49 7.73 4.35 14.50; Si50 5.77 7.68 14.53; F64 4.79 4.69 16.18; F73 2.35 4.03 16.23; F74 3.26 4.85 13.93; Br75 4.17 2.21 17.82"}, "notes_on_the_results": {"doubts": ["A lower electronic state turned up at the path's end, and was relaxed there. The path itself was followed in a higher one."]}, "run_times": ["search for the lowest product with the learned potential PET-MAD and D3(BJ), 2 runs (74 to 75 atoms): 171 to 275 s each on 16 vCPUs (AMD EPYC, Intel Xeon).", "r²SCAN+rVV10 relaxation, with the learned potential PET-MAD choosing the steps, 18 runs (72 to 75 atoms): 29 to 2,772 s each on 16 vCPUs (AMD EPYC, Intel Xeon).", "r²SCAN+rVV10 single point, with a search for lower electronic states, 23 runs (72 to 75 atoms): 42 to 1,702 s each on 16 vCPUs (AMD EPYC, Intel Xeon).", "r²SCAN+rVV10 relaxation of a molecule in the DFT code, with the learned potential PET-MAD choosing the steps, 2 runs (1 to 2 atoms): 16 to 313 s each on 8 vCPUs (AMD EPYC, AMD EPYC 9755).", "r²SCAN+rVV10 single point of a molecule in the DFT code, with a search for lower electronic states, 2 runs (1 to 2 atoms): 18 to 397 s each on 8 vCPUs (AMD EPYC, AMD EPYC 9755).", "relaxations with the learned potential PET-MAD and D3(BJ) (74 atoms): 139 s on 8 vCPUs (AMD EPYC).", "search for the step's paths with the learned potential PET-MAD and D3(BJ) (75 atoms): 675 s on 16 vCPUs (AMD EPYC).", "starts for a second search with the learned potential PET-MAD and D3(BJ) (75 atoms): 272 s on 8 vCPUs (AMD EPYC).", "searches for saddles and their ends with a learned potential, and not DFT (75 atoms): 89 s on one shared H100.", "single points on a second search's paths with the learned potential PET-MAD and D3(BJ) (75 atoms): 35 s on 4 vCPUs (AMD EPYC).", "r²SCAN+rVV10 search for saddles and their ends in the DFT code, with the learned potential PET-MAD choosing the steps (75 atoms): 3,679 s on 16 vCPUs (AMD EPYC).", "first guesses at the step's saddles with the learned potential PET-MAD and D3(BJ) (75 atoms): 194 s on 16 vCPUs (AMD EPYC).", "relaxations with a learned potential, and not DFT (75 atoms): 19 s on one shared H100.", "checks of the proposed structures with the learned potential PET-MAD and D3(BJ) (75 atoms): 23 s on 8 vCPUs (Intel Xeon).", "rev-vdW-DF2 single point of a molecule in the DFT code, with a search for lower electronic states (1 atoms): 193 s on 8 vCPUs (AMD EPYC 9755).", "RPBE single point of a molecule in the DFT code, with a search for lower electronic states (1 atoms): 119 s on 8 vCPUs (Intel Xeon).", "HSE06-D3(BJ) single point of a molecule in the DFT code, with a search for lower electronic states (1 atoms): 175 s on 8 vCPUs (Intel Xeon).", "rev-vdW-DF2 single point, with a search for lower electronic states, 3 runs (74 to 75 atoms): 36 to 167 s each on 16 vCPUs (AMD EPYC, Intel Xeon).", "RPBE single point, with a search for lower electronic states, 3 runs (74 to 75 atoms): 26 to 95 s each on 16 vCPUs (AMD EPYC, Intel Xeon).", "HSE06-D3(BJ) single point, with a search for lower electronic states (74 atoms): 16 s on one H200.", "rev-vdW-DF2 single points on 3 structures in the DFT code, with a search for lower electronic states (75 atoms): 324 s on 16 vCPUs (AMD EPYC 9755).", "RPBE single points on 3 structures in the DFT code, with a search for lower electronic states (75 atoms): 298 s on 16 vCPUs (Intel Xeon).", "HSE06-D3(BJ) single points on 3 structures in the DFT code, with a search for lower electronic states (75 atoms): 63 s on one H100.", "r²SCAN+rVV10 force constants by finite differences in the DFT code, 8 runs (74 to 75 atoms): 334 to 2,730 s each on 16 vCPUs (AMD EPYC, Intel Xeon).", "r²SCAN+rVV10 force constants by finite differences in the DFT code (1 atoms): 215 s on 8 vCPUs (AMD EPYC 9755).", "HSE06-D3(BJ) single point, with a search for lower electronic states, 2 runs (74 to 75 atoms): 15 to 24 s each on one H100.", "search for open lines to the bond with the learned potential PET-MAD and D3(BJ) (75 atoms): 737 s on 16 vCPUs (AMD EPYC).", "r²SCAN+rVV10 search for a direct attack in the DFT code, with the learned potential PET-MAD choosing the steps, 5 runs (75 atoms): 2,599 to 3,644 s each on 16 vCPUs (AMD EPYC, Intel Xeon).", "search for an intact product with the learned potential PET-MAD and D3(BJ) (75 atoms): 302 s on 16 vCPUs (AMD EPYC).", "rev-vdW-DF2 single points on 2 structures in the DFT code, with a search for lower electronic states (75 atoms): 323 s on 16 vCPUs (Intel Xeon).", "RPBE single points on 2 structures in the DFT code, with a search for lower electronic states (75 atoms): 157 s on 16 vCPUs (AMD EPYC).", "HSE06-D3(BJ) single points on 2 structures in the DFT code, with a search for lower electronic states (75 atoms): 40 s on one H100.", "single points of a molecule or a capped cluster in HSE06-D3(BJ), ωB97M-V, r²SCAN+rVV10, in a triple-zeta basis, in the DFT code, 4 runs (1 to 26 atoms): 3 to 247 s each on 8 vCPUs (AMD EPYC, Intel Xeon).", "CCSD(T) of a molecule or a capped cluster in a triple-zeta basis, with MP2 in a quadruple-zeta one, in the DFT code, 3 runs (25 to 26 atoms): 121 to 3,273 s each on 32 vCPUs (AMD EPYC).", "CCSD(T) of a molecule or a capped cluster in a triple-zeta basis, with MP2 in a quadruple-zeta one, in the DFT code (1 atoms): 4 s on 8 vCPUs (AMD EPYC)."]}